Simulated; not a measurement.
{"formula": "AuCr2Se4", "space_group": "Fd-3m", "property": "relaxed structure and formation energy", "method": {"name": "r²SCAN", "program": "dft", "known_error": "On magnetic metals in our tests, it missed measured formation enthalpies by 0.08 eV per atom and volumes by 2% on average. Its competing phases and elements may have used any of our builds. Put on one zero, their energies agreed within 0.13 meV per atom in nine of ten, but about one magnetic run in fifty ended in another state."}, "notes": ["A learned potential took the relaxation's first steps, and DFT finished it. No distortion of lower symmetry was looked for, except any that an order of spins or orbitals brings, so the crystal may be unstable against one.", "The values with spin–orbit coupling rest on a further run, with no atom moved and the spins started along c. All the others leave it out.", "The hull is built from a list of measured and predicted phases of these elements, in the same method. Most of those were relaxed by a learned potential and then loosely by DFT, which in a few left the potential's cell as it was.", "In our tests the cohesive energies of 22 transition metals missed by 0.4 eV per atom on average, and a compound carries its elements' errors in proportion.", "The states at the Fermi level are averaged over about 0.1 eV.", "The formation energy is relative to fcc Au, antiferromagnetic bcc Cr and trigonal Se.", "Our list of phases has no other structure of this formula, so none was compared.", "Without a U, r²SCAN can turn an insulating sulfide or selenide with moments into a metal, as r²SCAN did GaV₄S₈ in our tests, though most such metals had no gap in HSE06 either.", "r²SCAN can give a metal moments that are too large, or that the real one lacks, and can choose the wrong order."], "values": {"formation_energy_eV_per_atom": -0.608, "energy_above_hull_meV_per_atom": 25, "cohesive_energy_eV_per_atom": 3.54, "band_gap_eV": 0.0, "states_at_fermi_level_per_eV_per_atom": 0.38, "unenhanced_sommerfeld_coefficient_mJ_per_K2_per_mol_of_atoms": 0.89, "density_g_per_cm3": 6.82, "volume_Å3_per_atom": 21.45, "magnetic_order": "ferromagnetic", "kind_of_order_is_decided_in_this_method": true, "net_moment_μB_per_formula_unit": 5.44, "formation_energy_with_spin_orbit_eV_per_atom": -0.607, "band_gap_with_spin_orbit_eV": 0.0, "states_at_fermi_level_with_spin_orbit_per_eV_per_atom": 0.38, "dimensions_of_bonding": 3, "is_polar": false, "nearest_neighbours_Å": {"Cr–Se": 2.53, "Au–Se": 2.54}, "neighbours": {"Au": "4 Se at 2.54 Å [AuSe₄ tetrahedron]", "Cr": "6 Se at 2.53 Å [CrSe₆ octahedron, angles 84 to 96°]", "Se": "3 Cr at 2.53 Å and 1 Au at 2.54 Å"}, "shortest_distances_of_other_pairs_Å": {"Cr–Cr": 3.76}, "lowest_mixture_of_other_formulas": [{"formula": "Cr2Se3", "space_group": "R-3", "share_of_atoms": 0.714, "formation_energy_eV_per_atom": -0.834, "structure_is_from": "the Materials Project"}, {"formula": "AuSe", "space_group": "C2/m", "share_of_atoms": 0.286, "formation_energy_eV_per_atom": -0.132, "structure_is_from": "the Materials Project"}], "energy_above_that_mixture_meV_per_atom": 25}, "structure": {"origin_choice": 2, "cell": {"a": 10.631}, "sites": [["Au", "8a", 0.125, 0.125, 0.125], ["Cr", "16d", 0.5, 0.5, 0.5], ["Se", "32e", 0.2627, 0.2627, 0.2627]], "relaxed_in": "r²SCAN", "before_relaxation": {"source": "a calculated one from the Open Quantum Materials Database", "space_group": "Fd-3m", "origin_choice": 2, "cell": {"a": 10.618}, "sites": [["Au", "8a", 0.125, 0.125, 0.125], ["Cr", "16d", 0.5, 0.5, 0.5], ["Se", "32e", 0.2634, 0.2634, 0.2634]]}}, "notes_on_the_results": {"notes": ["Through its 4 Se, Au shares corners with 12 Cr. Through its 6 Se, Cr shares edges with 6 Cr, and corners with 6 Au.", "The relaxed crystal is itself among the listed phases, one built by analogy with a form of CuCr₂Se₄."]}, "run_times": {"relaxation_and_ground_state": ["The learned potential PET-OMat, first guess at the structure, which DFT may not use (14 atoms): 12 s on 4 vCPUs (AMD EPYC).", "r²SCAN single point, 4 runs (14 atoms): from 7 s (5×5×5 k-mesh, light settings) to 14 s (128 k-points, spin-polarised, light settings) on 4 vCPUs (AMD EPYC), summing to 43 s.", "r²SCAN single point, 6 runs (spin-polarised): from 11 s (14 atoms, 7×7×7 k-mesh) to 54 s (28 atoms, 196 k-points) on 16 vCPUs (AMD EPYC), summing to 2.5 min.", "r²SCAN relaxation, 2 runs (spin-polarised, 5 steps): 11 s (14 atoms, 5×5×5 k-mesh) and 40 s (28 atoms, 64 k-points) on 16 vCPUs (AMD EPYC).", "r²SCAN single point with band energies (14 atoms, 7×7×7 k-mesh, bands at 47 k-points, spin-polarised): 18 s on 16 vCPUs (AMD EPYC).", "r²SCAN single point with density of states (14 atoms, 4×4×4 k-mesh, 8×8×8 k-mesh for the density of states, spin-polarised): 11 s on 16 vCPUs (AMD EPYC).", "r²SCAN+SOC single point with density of states (14 atoms, 4×4×4 k-mesh, 8×8×8 k-mesh for the density of states): 4.8 min on 16 vCPUs (AMD EPYC).", "Together these used 2.4 vCPU-hours."]}}